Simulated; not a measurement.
{"formula": "C26H16N6", "space_group": "P-1", "property": "Bader charges", "method": {"name": "r²SCAN+rVV10, with Bader's analysis of the density", "program": "our DFT code", "known_error": "In our tests on over 100 crystals, our DFT code's and VASP's mean charges of an element differed by 0.01 e in the median, and by about 0.3 e at most, in perchlorates, where our DFT code's match a calculation with all the electrons."}, "notes": ["Sites are numbered by element in the order of the structure's list, and are given only where an element's atoms differ by 0.05 e or more.", "A Bader charge is not an oxidation state: in a salt it's usually smaller, and in an alloy it also counts how the atoms share the space.", "Our own script averages the atoms' charges, and gives any maximum of the density on a bond between two like atoms of a non-metal or metalloid to those atoms.", "The remaining notes are on the crystal's structure and ground state.", "In a crystal of molecules, the gap in r²SCAN+rVV10 was typically 35 to 45% narrower than by G₀W₀ in our tests."], "values": {"mean_charges_e": {"C": 0.23, "H": 0.09, "N": -1.26}, "charges_of_unlike_sites_e": {"C1": -0.04, "C2": -0.04, "C3": 0.13, "C4": -0.05, "C5": 0.06, "C6": 0.95, "C7": -0.04, "C8": 0.09, "C9": 0.13, "C10": -0.04, "C11": -0.04, "C12": 0.96, "C13": 0.95, "H1": 0.06, "H2": 0.12, "H3": 0.1, "H4": 0.07, "H5": 0.07, "H6": 0.19, "H7": 0.07, "H8": 0.07, "N1": -1.23, "N2": -1.23, "N3": -1.32}, "mean_basin_volumes_Å3": {"C": 10.2, "H": 6.3, "N": 22.7}}, "structure": {"cell": {"a": 7.33, "b": 7.395, "c": 10.785, "alpha": 105, "beta": 92.47, "gamma": 115.29}, "sites": [["C", "2i", 0.0291, 0.2154, 0.1231], ["C", "2i", 0.0693, 0.9566, 0.7113], ["C", "2i", 0.0728, 0.5954, 0.4048], ["C", "2i", 0.0809, 0.1514, 0.2241], ["C", "2i", 0.137, 0.4978, 0.5948], ["C", "2i", 0.1477, 0.6903, 0.3067], ["C", "2i", 0.1743, 0.8279, 0.9118], ["C", "2i", 0.1849, 0.3274, 0.0468], ["C", "2i", 0.21, 0.5939, 0.4999], ["C", "2i", 0.272, 1.0015, 0.7473], ["C", "2i", 0.324, 0.936, 0.8474], ["C", "2i", 0.3948, 0.4066, 0.1088], ["C", "2i", 0.4245, 0.6939, 0.5006], ["H", "2i", 0.027, 1.0054, 0.6328], ["H", "2i", 0.1629, 0.223, 0.9486], ["H", "2i", 0.1656, 0.4603, 0.0335], ["H", "2i", 0.2148, 0.7775, 0.99], ["H", "2i", 0.2382, 0.1837, 0.2525], ["H", "2i", 0.2417, 0.4973, 0.6687], ["H", "2i", 0.3888, 0.0872, 0.6979], ["H", "2i", 0.4813, 0.9678, 0.874], ["N", "2i", 0.2093, 0.7665, 0.2266], ["N", "2i", 0.4011, 0.2227, 0.4986], ["N", "2i", 0.4396, 0.5316, 0.8394]], "relaxed_in": "r²SCAN+rVV10", "starting_structure": "a measured one from the Crystallography Open Database"}, "ground_state": {"method": "r²SCAN+rVV10", "program": "our DFT code", "energy_above_hull_meV_per_atom": 300, "magnetic_order": "none"}, "notes_on_the_results": {"notes": ["The remaining notes are on the crystal's structure and ground state.", "Its volume ends 9% smaller than in the measured structure from which it began. The calculation leaves out thermal and zero-point expansion."]}, "run_times": {"this_property": ["Our DFT code, r²SCAN+rVV10 single point with Bader charges (48 atoms, 90 k-points): 32 s on 16 vCPUs (AMD EPYC)."]}}